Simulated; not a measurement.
{"formula": "V4O7", "space_group": "P-1", "property": "the gap and the moments in HISS, a hybrid with two range separations", "method": {"name": "a middle-range hybrid, starting from the crystal as relaxed in r²SCAN+U (U = 1 eV on V)", "program": "dft", "run_in": "HISS", "in_general": "HISS has exact exchange only at middle range (Lucero et al., 2012). Spin–orbit coupling and zero-point motion are left out. Allowing for those, in our tests it usually beat HSE06 in main-group semiconductors above 1.5 eV (tetrahedral ones mostly within 0.3), copper and silver halides, and wide-gap ionic crystals, though there it stays too narrow. Narrower gaps were too wide, and transition-metal oxides' by up to 3 eV. The DFT code gives the levels and the moments, and our own scripts find the band edges among them.", "caveats": ["The authors of HISS fitted its three parameters partly to the band gaps of a small set of solids, and this crystal may have been among them."]}, "notes": ["The DFT code calculated the crystal as relaxed in r²SCAN+U, with no atom moved and in its magnetic order, in HISS, which has exact exchange only at middle range, on PBE: at most 36%, where two electrons are 0.8 Å apart, and none where they meet or are far apart."], "structure": {"cell": {"a": 5.553, "b": 6.854, "c": 6.966, "alpha": 63.31, "beta": 71.54, "gamma": 76.48}, "sites": [["V", "2i", 0.193, 0.0972, 0.2565], ["V", "2i", 0.1868, 0.102, 0.7542], ["V", "2i", 0.2754, 0.6319, 0.5925], ["V", "2i", 0.2776, 0.6259, 0.0893], ["O", "2i", 0.03, 0.1689, 0.0155], ["O", "2i", 0.0852, 0.4001, 0.2513], ["O", "2i", 0.1656, 0.7726, 0.302], ["O", "2i", 0.2008, 0.944, 0.5727], ["O", "2i", 0.3576, 0.3294, 0.5929], ["O", "2i", 0.4041, 0.525, 0.8496], ["O", "2i", 0.4528, 0.8902, 0.8708]], "relaxed_in": "r²SCAN+U (U = 1 eV on V)", "starting_structure": "a measured one from the Crystallography Open Database"}, "values": {"band_gap_by_HISS_in_eV": 2.74, "excess_of_the_least_direct_gap_over_the_band_gap_by_HISS_in_eV": 0.08}, "notes_on_the_results": {"notes": ["Band gap (HISS): 2.74 eV, indirect, from the zone-boundary point k = (0, 0, 0.5) to the zone-boundary point k = (0.5, 0, 0.5). Both edges belong to the majority spin. The least direct gap within one spin is 2.82 eV, at the zone-boundary point k = (0, 0, 0.5). r²SCAN+U's own gap is 0.28 eV, from the zone-boundary point k = (0, 0, 0.5) to the zone-boundary point k = (0.5, 0, 0), and its least direct gap within one spin is 0.40 eV. Here k is in the reciprocal axes of the conventional cell.", "Moments in HISS: V1 1.49 (1.43 before), V2 0.81 (0.89 before), V3 1.49 (1.43 before), V4 0.85 (0.96 before) μB, with a net moment of 6.00 μB per formula unit."]}, "run_times": {"this_calculation": ["HISS single point with band energies, 2 runs (22 atoms, 36 k-points, bands at 7 k-points, spin-polarised): 9.1 to 11 min each on 16 vCPUs (AMD EPYC)."]}}